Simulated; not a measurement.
{"formula": "BaCaAuBi", "space_group": "F-43m", "property": "lattice thermal conductivity", "of": {"temperature_K": 300}, "method": {"name": "the phonons' Boltzmann equation with three-phonon, four-phonon and isotope scattering, and wave-like tunnelling between branches, on forces from r²SCAN+rVV10", "program": "The DFT code, phono3py 4.13 and FourPhonon 1.3, with our own scripts for the force constants", "known_error": "In our tests near 300 K, some in PBEsol, crystals that were too anharmonic for this method or had imaginary modes came out at 0.3 to 4 times the measured value."}, "notes": ["Ba and Ca are ordered here on sites with like surroundings, over which a real sample may mix them at random. The conductivity is the ordered model's. Scattering by disorder is left out, so the disordered alloy's may be several times lower, above all where it mixes unlike masses.", "Wavevectors q are in the reciprocal axes of the conventional cell.", "The vibrations are calculated without spin–orbit coupling, which can shift them with such heavy atoms.", "The remaining notes are on the crystal's structure and ground state.", "Without spin–orbit coupling, the gap in r²SCAN+rVV10 of a compound of Pb, Bi or Po can be far wider than the real one, as it is in PbTe and Bi₂Te₃.", "With spin–orbit coupling a gap in r²SCAN+rVV10 is usually too narrow, so it needn't be nearer the real one than the gap without."], "caution": "Some of these results are doubtful; see the notes after them.", "values": {"conductivity_W_per_m_K": null}, "structure": {"cell": {"a": 7.942}, "sites": [["Ba", "4a", 0, 0, 0], ["Ca", "4b", 0.5, 0.5, 0.5], ["Au", "4c", 0.25, 0.25, 0.25], ["Bi", "4d", 0.75, 0.75, 0.75]], "relaxed_in": "r²SCAN+rVV10", "starting_structure": "a calculated one from the Alexandria database"}, "ground_state": {"method": "r²SCAN+rVV10", "program": "dft", "energy_above_hull_meV_per_atom": 84, "magnetic_order": "none"}, "notes_on_the_results": {"notes": ["The conductivity isn't settled, since at 300 K the calculated widths of its phonons are on average 32.0% of their frequencies, counting none as over 100%, and we trust this perturbation theory only up to 8%. Without four-phonon scattering, whose calculated rates are unsure once they are so high, the mean width would be 9.4%. The fitted force constants give no imaginary phonon.", "The solution itself came to 0.27 W/(m K), as a mean over directions. That and the figures below may be far off, and count as no values. In our tests, crystals that were too anharmonic mostly came out at 0.4 to 0.9 times their measured conductivities, but CuI at 4 times. The force constants were fitted to the forces in 84 randomly displaced supercells, with Born charges found by perturbation theory with r²SCAN.", "The heat capacity is 1.30 MJ/(m³ K). In displacements as large as classical thermal motion's, the cubic forces are 24% of the harmonic ones. The strongest bonds set that figure, which says little of a loosely held atom. Over all the modes, most of which carry little heat, the phonons' widths are on average 32.0% of their frequencies, and would be 9.4% without four-phonon scattering. Four-phonon collisions make 41% of the scattering of those that carry the heat.", "Half of the heat is carried by phonons below 92 cm⁻¹, and nine tenths below 140, in a spectrum that reaches 164. Half is carried by free paths of over 0.73 nm, in modes that hold 11% of the heat capacity. Half is carried by phonons that are faster than 1.2 km/s, and half by those that live longer than 0.65 ps. These medians follow whichever modes still carry the heat, so more scattering can raise them.", "By frequency, in steps of 20 cm⁻¹ from zero, the shares of the heat are 11, 3, 9, 12, 31, 13, 10 and 11%. By branch, counted from the lowest at each wavevector, the first 6 carry 4, 5, 4, 2, 3 and 13%, and the other 6 together 68%.", "These are the 8 modes with the largest shares of the heat on this mesh of 3,375 wavevectors, each with its number of equivalent wavevectors, its frequency, speed and lifetime, and their joint share: branch 3 at q = (1/15, 1/15, 1/15), ×8, 11 cm⁻¹, 2.1 km/s, 3.2 ps, 1.5%; branch 3 at q = (2/15, 0, 0), ×6, 17 cm⁻¹, 2.6 km/s, 2.1 ps, 1.0%; branch 2 at q = (1/5, 1/15, 1/15), ×24, 10 cm⁻¹, 1.8 km/s, 1.3 ps, 0.9%; branch 6 at q = (7/15, 1/3, 1/15), ×48, 65 cm⁻¹, 1.1 km/s, 1.5 ps, 0.7%; branch 6 at q = (2/5, 4/15, 2/15), ×48, 61 cm⁻¹, 1.4 km/s, 0.80 ps, 0.6%; branch 1 at q = (1/15, 1/15, 1/15), ×8, 7 cm⁻¹, 1.5 km/s, 2.9 ps, 0.6%; branch 2 at q = (1/15, 1/15, 1/15), ×8, 7 cm⁻¹, 1.5 km/s, 2.9 ps, 0.6%; branch 8 at q = (3/5, 7/15, 1/15), ×48, 98 cm⁻¹, 1.5 km/s, 0.79 ps, 0.6%. The modes nearest Γ also stand for the longer waves that the mesh misses, so their shares, and those of the lowest frequencies, depend on the mesh. The four-phonon rates are sampled at random, so the lifetime and share of a mode that is scattered mostly that way can be far off.", "It would be 64% higher without four-phonon scattering, the same with one isotope of each element, and 1% lower by relaxation times, which treat every collision as resisting the flow. Tunnelling between modes gives 48% of it, or 0.13 W/(m K), which is left out of the shares of the heat above. In grains of 100 nm, whose walls scatter every phonon, it is 0.27 W/(m K), or 100% as much. That includes 0.13 W/(m K) of tunnelling, which was calculated again with the walls' scattering added to the modes' widths. Of the heat in those grains, tunnelling aside, half is carried below 92 cm⁻¹ and nine tenths below 140, and the lowest three branches carry 13%. Tunnelling isn't calculated again for the mean values without four-phonon scattering and with one isotope of each element, but is held at 0.13 W/(m K).", "By the fitted force constants, the lowest optical mode at Γ is 37 cm⁻¹, with 66% of its kinetic energy on Au and 21% on Bi; and the lowest mode of the waves that double the cell, at L, is 24 cm⁻¹, moving the atoms mostly across the wavevector, with 87% of its kinetic energy on Au. Under 40 cm⁻¹ the fit can be off by tens of cm⁻¹, and can hide a weak instability. A mode can be low because its atoms are heavy, so these shares needn't show which atom is held most loosely.", "At 300 K its phonons are strongly damped. Heat then also shifts their frequencies, which is left out, and can change the value by a third or more.", "A separate calculation of its harmonic spectrum, by frozen waves, found no imaginary mode at its own wavevectors."]}, "run_times": {"this_property": ["Drawing of randomly displaced supercells: 1 s on 4 vCPUs (AMD EPYC).", "r²SCAN+rVV10 single point, 44 runs: from 5 s (28 atoms, 2×2×2 k-mesh) to 40 s (32 atoms, 18 k-points) on 16 vCPUs, summing to 8.3 min.", "r²SCAN+rVV10 single point, 44 runs: from 9 s (16 atoms, 2×2×2 k-mesh) to 21 s (28 atoms, 6 k-points) on 4 vCPUs (AMD EPYC), summing to 11 min.", "r²SCAN DFPT permittivity and Born charges with their ground state (4 atoms, 6×6×6 k-mesh, 10×10×10 k-mesh for the density and further k-points of its own for the field's response): 48 s on 4 vCPUs (AMD EPYC).", "phono3py and FourPhonon, phonon Boltzmann transport with three-phonon scattering and randomly sampled four-phonon processes, after a fit of force constants to given forces (4 atoms, 3,375 three-phonon q-points): 1.9 min on 16 vCPUs (AMD EPYC).", "Together these used 3.5 vCPU-hours."]}}